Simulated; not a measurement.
{"material": "amorphous Hf₃₇Al₃₃Sc₃₀ oxide", "nominal_atomic_percent": {"Al": 12.29, "Hf": 13.78, "O": 62.76, "Sc": 11.17}, "how_its_cells_were_made": "The learned potential PET-MAD-S 1.6 cooled 6 melts of about 102 atoms (starting temperature 3900 to 4500 K) at 86 to 99 K/ps, with its pressure corrected to DFT's, to 45% of their starting temperature, and then to 300 K in a few ps. VASP, in r²SCAN+rVV10 without spin, then relaxed each glass's atoms and volume at 0 K. Springs kept the hot anions from pairing. So fast a quench leaves more disorder than a real glass has, and the composition may really crystallise or unmix.", "cell": "Number 2 of 6. One cell's values scatter about the glass's.", "atoms_in_the_cell": {"Al": 12, "Hf": 14, "O": 64, "Sc": 12}, "structure": {"method": "A learned potential's quench, last relaxed in r²SCAN+rVV10 by our DFT code.", "cubic_cell_side_angstrom": 10.672, "positions_angstrom": {"Al": [[3.11, 6.19, 2.85], [2.38, 3.85, 1.98], [10.52, 5.47, 3.08], [8.86, 4.24, 5.7], [6.21, 5.22, 3.95], [10.33, 2.54, 3.94], [6.21, 7.8, 10.35], [1.93, 2.25, 10.17], [4.45, 10.11, 9.4], [7.31, 1.98, 10.46], [8.65, 6.86, 5.0], [4.79, 1.98, 0.94]], "Hf": [[2.65, 4.79, 8.05], [9.35, 9.89, 3.67], [2.52, 7.31, 0.01], [8.06, 9.94, 9.3], [1.49, 8.52, 3.84], [6.3, 7.84, 2.9], [1.74, 1.72, 6.81], [4.35, 3.25, 5.2], [9.88, 3.81, 8.76], [6.97, 8.87, 6.41], [4.78, 5.13, 10.44], [10.23, 9.61, 6.81], [3.94, 9.73, 1.95], [7.53, 2.36, 3.08]], "O": [[7.98, 8.01, 7.87], [5.58, 8.6, 1.2], [0.62, 8.07, 0.27], [4.63, 0.99, 10.15], [10.63, 9.1, 2.49], [0.44, 7.83, 6.83], [2.74, 2.46, 8.61], [4.74, 6.51, 3.56], [8.58, 3.2, 10.33], [8.82, 8.75, 5.38], [1.28, 10.45, 7.49], [4.49, 7.14, 10.05], [0.6, 5.07, 7.81], [6.88, 7.43, 4.93], [9.33, 1.11, 2.98], [9.35, 5.96, 6.43], [2.57, 5.43, 9.96], [5.53, 2.4, 6.66], [0.85, 1.76, 4.97], [8.59, 2.51, 4.93], [3.78, 5.15, 1.56], [6.62, 1.59, 1.45], [4.16, 1.01, 2.27], [2.67, 3.63, 6.32], [2.28, 10.17, 3.01], [2.76, 7.8, 2.11], [3.17, 3.35, 3.51], [8.67, 0.64, 10.64], [3.24, 9.49, 10.65], [3.1, 2.81, 0.7], [8.44, 3.52, 7.29], [0.5, 3.29, 10.31], [5.01, 8.41, 6.54], [6.61, 6.01, 10.42], [8.01, 8.32, 10.58], [6.89, 1.4, 8.81], [0.29, 9.86, 4.91], [9.55, 6.06, 1.74], [0.82, 2.6, 2.43], [5.75, 3.24, 10.59], [4.59, 4.41, 8.55], [1.46, 5.32, 2.36], [6.49, 0.03, 5.63], [8.11, 8.69, 2.69], [3.43, 1.27, 5.26], [2.28, 6.58, 4.43], [7.89, 5.2, 4.6], [1.01, 0.84, 0.01], [10.42, 4.3, 4.5], [9.98, 9.22, 8.89], [6.04, 9.31, 9.27], [2.84, 8.92, 5.29], [0.14, 2.31, 7.7], [2.03, 8.12, 8.96], [3.86, 10.38, 7.77], [10.36, 6.9, 4.18], [5.0, 9.28, 3.66], [5.12, 5.07, 5.5], [2.82, 6.45, 6.96], [8.45, 10.57, 7.29], [6.83, 5.94, 2.37], [8.75, 3.51, 2.18], [9.29, 5.61, 9.62], [5.96, 3.41, 3.72]], "Sc": [[2.34, 1.44, 3.5], [1.05, 9.71, 9.8], [10.1, 2.01, 0.85], [8.16, 5.07, 0.69], [4.95, 2.4, 8.61], [0.8, 6.04, 5.93], [2.69, 8.73, 7.27], [4.5, 10.25, 5.45], [7.44, 1.69, 6.8], [9.66, 6.99, 8.31], [9.53, 7.96, 1.19], [4.19, 6.87, 5.5]]}}, "density": {"method": "The volume that VASP's r²SCAN+rVV10 gave after the learned potential's quench.", "known_error": "It was 4% from the measured density (root mean square) in 45 oxide glasses and dense films.", "g_per_cm3": 5.99}, "thermal_conductivity": {"method": "Calculated by the harmonic theory of Allen and Feldman, in r²SCAN+rVV10 without spin, by our plane-wave PAW DFT code. That relaxed the cell's atoms again at its volume, to 0.003 eV/Å, and found its force constants by perturbation theory, at 500 eV and Γ. They were interpolated to 4×4×4 wavevectors, with the long-ranged forces of the Born charges. A mode's diffusivity sums its couplings to the others by the heat flux, and we gave that sum's delta function a Gaussian's standard deviation of 1.2 meV, which is four spacings of the lower half of the modes. The modes have Bose–Einstein statistics, and the structure is frozen at every temperature. Anharmonicity, the long free paths of sound waves, any electrons' heat and a film's interfaces are left out.", "known_error": "It usually reads low, and it failed its check on films. For about 55 bulk oxide glasses at room temperature, it gave a median 0.8 of the measured value, and 0.65 to 1.1 for eight in ten. About a quarter of those were measured as diffusivities, which we multiplied by our own heat capacities. For 19 oxide and nitride films the median was 0.8 too, but that range was 0.5 to 1.6, and it predicted the changes between one laboratory's films no better than assuming none. In–Zn and In–Ga–Zn oxides read 0.45 to 0.75, and no oxide of Hf or Zr could be checked. Other temperatures are nearly unchecked, and the cold values can be much lower still, as Si₃N₄'s was at 100 K.", "at_300_k_w_per_m_k": 0.918, "along_x_y_and_z_at_300_k_w_per_m_k": [0.994, 0.877, 0.882], "by_temperature_w_per_m_k": {"100 K": 0.384, "150 K": 0.578, "200 K": 0.728, "250 K": 0.838, "300 K": 0.918, "400 K": 1.02, "500 K": 1.07, "600 K": 1.11}}, "dielectric_response": {"method": "Perturbation theory in r²SCAN+rVV10 by our DFT code, on a shifted 2×2×2 mesh, with the ions' part from the harmonic modes at Γ. One soft mode can dominate that part in a cell.", "known_error": "These weren't themselves checked against measurements. In 356 oxide cells both constants were a median 2% above those of a method in VASP, whose static constant erred by about 25% against measured oxides. That one was 1.6 to 1.8 times too high for five of nine films with much La or Zr, and only 0.4 to 0.6 of the four highest measured constants, those of Nb₂O₅, SrTa₂O₆, LaLuO₃ and a bismuth borate.", "electronic_dielectric_constant": 3.89, "static_dielectric_constant": 15.9, "mean_born_charges_e": {"Al": 2.97, "Hf": 4.78, "O": -2.3, "Sc": 3.74}}, "run_times": ["r²SCAN+rVV10 relaxation, perturbation theory with a field and Allen–Feldman sums in our DFT code (102 atoms): 605 s on 16 vCPUs (AMD EPYC)."]}